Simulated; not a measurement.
{"formula": "K2Na2Sm4Ta2O13", "space_group": "C2/c", "property": "electric field gradients and quadrupole couplings", "method": {"name": "r²SCAN", "program": "our DFT code", "known_error": "In our tests on 74 crystals, 83 quadrupole couplings of various elements lay typically 10% from the measured ones, and within 25% four times in five, though small ones can be far off."}, "notes": ["The gradients are for atoms at rest. Vzz is the tensor's principal value of largest size. A coupling is the size of eQVzz/h, for the isotope's tabulated quadrupole moment Q (Stone, IAEA, INDC(NDS)-0833, 2021). A site's number counts its element's sites in the structure's order.", "Spin–orbit coupling is left out, which can move the gradients at and beside Ta. In our tests it moved some heavy elements' by next to nothing, and Bi's in Bi₂Se₃ by over half.", "Any hyperfine field from the 4f moments of Sm is left out.", "The remaining notes are on the crystal's structure and ground state.", "Sm is calculated as trivalent, with its 4f electrons held in the core, so their moment and levels are left out. Its PAW file is pslibrary's, regenerated with an added f projector that was set by agreement with VASP.", "Sm's empty 4f level may really lie below the conduction band, and narrow the gap.", "The gap in r²SCAN is usually too narrow, unless a real 4f level lies inside it.", "The ground state's values with spin–orbit coupling are our DFT code's without it, plus the changes that VASP finds in r²SCAN, since our DFT code can't add it with our PAW files that hold 4f electrons in the core."], "caution": "Some of these results are doubtful; see the notes after them.", "structure": {"cell": {"a": 24.164, "b": 5.672, "c": 11.229, "beta": 116.45}, "sites": [["K", "8f", 0.2492, 0.0523, 0.1324], ["Na", "8f", 0.1593, 0.4631, 0.5236], ["Sm", "8f", 0.0632, 0.0462, 0.9501], ["Sm", "8f", 0.063, 0.4628, 0.6726], ["Ta", "8f", 0.1512, 0.0336, 0.2827], ["O", "4e", 0, 0.7421, 0.25], ["O", "8f", 0.001, 0.2514, 0.4759], ["O", "8f", 0.102, 0.2305, 0.3412], ["O", "8f", 0.1307, 0.1915, 0.6389], ["O", "8f", 0.1324, 0.2719, 0.1406], ["O", "8f", 0.1352, 0.2257, 0.8772], ["O", "8f", 0.2356, 0.0637, 0.376]], "relaxed_in": "r²SCAN", "starting_structure": "a measured one from the Crystallography Open Database"}, "values": {"sites": {"K": {"Vzz_1e21_V_per_m2": 1.35, "asymmetry": 0.74, "isotope": "39K", "quadrupole_coupling_size_MHz": 1.96, "highest_NQR_line_MHz": 1.07}, "Na": {"Vzz_1e21_V_per_m2": 0.65, "asymmetry": 0.18, "Vzz_axis": "at 52° to its shortest bond (to O)", "isotope": "23Na", "quadrupole_coupling_size_MHz": 1.64, "highest_NQR_line_MHz": 0.823}, "Sm1": {"Vzz_1e21_V_per_m2": null}, "Sm2": {"Vzz_1e21_V_per_m2": null}, "Ta": {"Vzz_1e21_V_per_m2": 22.2, "asymmetry": 0.88, "isotope": "181Ta", "quadrupole_coupling_size_MHz": 1698, "highest_NQR_line_MHz": 334}, "O1": {"Vzz_1e21_V_per_m2": 2.11, "asymmetry": 0.63, "isotope": "17O", "quadrupole_coupling_size_MHz": 1.3, "highest_NQR_line_MHz": 0.367}, "O2": {"Vzz_1e21_V_per_m2": 1.56, "asymmetry": 0.32, "isotope": "17O", "quadrupole_coupling_size_MHz": 0.965, "highest_NQR_line_MHz": 0.284}, "O3": {"Vzz_1e21_V_per_m2": -1.75, "asymmetry": 0.47, "isotope": "17O", "quadrupole_coupling_size_MHz": 1.09, "highest_NQR_line_MHz": 0.313}, "O4": {"Vzz_1e21_V_per_m2": -2.59, "asymmetry": 0.75, "isotope": "17O", "quadrupole_coupling_size_MHz": 1.6, "highest_NQR_line_MHz": 0.441}, "O5": {"Vzz_1e21_V_per_m2": -1.25, "asymmetry": 0.83, "isotope": "17O", "quadrupole_coupling_size_MHz": 0.777, "highest_NQR_line_MHz": 0.211}, "O6": {"Vzz_1e21_V_per_m2": -1.31, "asymmetry": 0.9, "isotope": "17O", "quadrupole_coupling_size_MHz": 0.808, "highest_NQR_line_MHz": 0.217}, "O7": {"Vzz_1e21_V_per_m2": 0.74, "asymmetry": 0.3, "isotope": "17O", "quadrupole_coupling_size_MHz": 0.459, "highest_NQR_line_MHz": 0.135}}}, "ground_state": {"method": "r²SCAN", "program": "our DFT code", "energy_above_hull_meV_per_atom": 0, "magnetic_order_without_4f_moments": "none"}, "notes_on_the_results": {"notes": ["In 10²¹ V/m², Vzz comes out as +10.2 (asymmetry 0.70) at Sm1 and +8.74 (asymmetry 0.91) at Sm2. That isn't given as a value, since the 4f electrons are frozen as a round shell, which leaves out their own gradient.", "Where the asymmetry is near 1, Vzz's sign and axis say little."]}, "run_times": {"this_property": ["Our DFT code, r²SCAN single point with electric field gradients (46 atoms, 64 k-points): 29 s on 16 vCPUs (AMD EPYC)."]}}